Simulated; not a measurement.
{"formula": "AgScTe2", "space_group": "R3m", "property": "Raman spectrum", "method": {"name": "harmonic modes at Γ, from force constants by displacements in r²SCAN+rVV10, and Born charges and Raman tensors by perturbation theory in r²SCAN, with Placzek's formula for a powder's areas at 532 nm and 300 K, off resonance", "program": "The DFT code, with our own scripts for the modes, their symmetries and their areas", "known_error": "In our tests on 40 insulators, half of 110 measured Raman lines were met within 1.4%, and nine in ten within 7%; the line of largest area was the one that is measured strongest in 8 of 10 crystals (whose spectra we took from memory), and no efficiency was set against a measured one."}, "notes": ["Strongest means of largest area. Widths aren't calculated, and a narrow line may stand taller.", "Only a few kinds of bond are examined in naming a mode's motion, so it may also stretch others.", "Stability away from Γ wasn't calculated.", "The values leave out spin–orbit coupling.", "The remaining notes are on the crystal's structure and ground state.", "r²SCAN+rVV10 puts Cu's and Ag's filled d levels too high, so such a compound's gap is typically 0.6 to 1.1 eV too narrow, and can close.", "With spin–orbit coupling a gap in r²SCAN+rVV10 is usually too narrow, so it needn't be nearer the real one than the gap without."], "caution": "Some of these results are doubtful; see the notes after them.", "values": {"lines_allowed_by_symmetry": 6, "strongest_line_cm-1": 56, "strongest_line_percent_of_area": 35, "strongest_line_efficiency_1e-9_per_cm_per_sr": 3400, "total_efficiency_1e-9_per_cm_per_sr": 9800, "lines": [{"frequency_cm-1": 56, "symmetry": "E", "area_percent_of_strongest": 100, "kinetic_energy_and_motion": "Ag 53%, Te 40%"}, {"frequency_cm-1": 110, "symmetry": "E", "area_percent_of_strongest": 76, "kinetic_energy_and_motion": "Te 79%, Ag 21%; stretches Ag–Te"}, {"frequency_cm-1": 119, "symmetry": "A1", "area_percent_of_strongest": 80, "kinetic_energy_and_motion": "Te 65%, Ag 35%; stretches Ag–Te"}, {"frequency_cm-1": 159, "symmetry": "A1", "area_percent_of_strongest": 24, "kinetic_energy_and_motion": "Te 58%, Ag 39%; stretches Ag–Te"}, {"frequency_cm-1": 168, "symmetry": "E", "area_percent_of_strongest": 5, "kinetic_energy_and_motion": "Sc 82%, Te 18%"}, {"frequency_cm-1": 246, "symmetry": "A1", "area_percent_of_strongest": "<1", "kinetic_energy_and_motion": "Sc 85%"}], "optical_modes_by_where_symmetry_allows_them": {"Raman and infrared": "3A1 + 3E"}, "mean_electronic_permittivity": 10.71}, "structure": {"cell": {"a": 4.229, "c": 22.278}, "sites": [["Ag", "3a", 0, 0, 0], ["Sc", "3a", 0, 0, 0.1425], ["Te", "3a", 0, 0, 0.3983], ["Te", "3a", 0, 0, 0.879]], "relaxed_in": "r²SCAN+rVV10", "starting_structure": "a calculated one from the Open Quantum Materials Database"}, "ground_state": {"method": "r²SCAN+rVV10", "program": "dft", "energy_above_hull_meV_per_atom": 21, "magnetic_order": "none"}, "notes_on_the_results": {"notes": ["The line at 119 cm⁻¹ is 80% as strong as the strongest, so a small error could make them change places.", "For the three strongest lines, the sites with at least 15% of the kinetic energy are: Ag (53%) and Te2 (39%) in the E line at 56 cm⁻¹; Te1 (59%) and Ag (35%) in the A1 line at 119 cm⁻¹; Te1 (63%), Ag (21%) and Te2 (16%) in the E line at 110 cm⁻¹. An element's sites are numbered in the structure's order.", "With a least direct gap of only 1.20 eV in r²SCAN+rVV10, the Raman strengths are rough, and in our test a gap of 1.2 eV gave ZnO the wrong strongest line. They grow fast as a gap narrows, so any error in the gap shows in them, and a laser of 2.33 eV that is near the real gap, or above it, gives other strengths, by resonance.", "Polar modes are given at their transverse frequencies, with only the Raman area that is scattered within about 15 cm⁻¹ of those. Their longitudinal and oblique waves scatter at other frequencies, up to 259 cm⁻¹, and are left out of the lines, the total and the shares.", "The remaining notes are on the crystal's structure and ground state.", "Another structure of this formula, one built by analogy with a form of AgScSe₂, in space group P-3m1, lies 17 meV per atom below the crystal."]}, "run_times": {"this_property": ["r²SCAN+rVV10 finite-difference Γ-point phonons with their ground state (4 atoms, 242 k-points): 17 s on 16 vCPUs (AMD EPYC).", "r²SCAN DFPT permittivity and Born charges with their ground state (4 atoms, 242 k-points, 512-point k-mesh for the density and further k-points of its own for the field's response): 3.1 min on 4 vCPUs (Intel Xeon).", "r²SCAN DFPT Raman tensors and χ⁽²⁾ with their ground state (4 atoms, 6×6×6 k-mesh, 12×12×12 k-mesh for the density and further k-points of its own for the field's response): 2.6 min on 16 vCPUs (AMD EPYC).", "Together these used 58 vCPU-minutes."]}}